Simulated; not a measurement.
{"formula": "ScNi4Al", "space_group": "F-43m", "property": "relaxed structure and formation energy", "method": {"name": "r²SCAN", "program": "dft", "known_error": "On alloys and other crystals with few anions or none in our tests, it missed measured formation enthalpies by 0.05 eV per atom and volumes by 1.5% on average. Its competing phases and elements may have used any of our builds. Put on one zero, their energies agreed within 0.13 meV per atom in nine of ten, but about one magnetic run in fifty ended in another state."}, "notes": ["A learned potential took the relaxation's first steps, and DFT finished it. No distortion of lower symmetry was looked for, except any that an order of spins or orbitals brings, so the crystal may be unstable against one.", "The hull is built from a list of measured and predicted phases of these elements, in the same method. Most of those were relaxed by a learned potential and then loosely by DFT, which in a few left the potential's cell as it was.", "In our tests the cohesive energies of 22 transition metals missed by 0.4 eV per atom on average, and a compound carries its elements' errors in proportion.", "The states at the Fermi level are averaged over about 0.1 eV.", "The formation energy is relative to hcp Sc (ferromagnetic in r²SCAN, unlike the real metal; the moments lower that metal by about 40 meV per Sc atom), ferromagnetic fcc Ni and fcc Al.", "Our list of phases has no other structure of this formula, so none was compared."], "structure": {"cell": {"a": 6.705}, "sites": [["Sc", "4a", 0, 0, 0], ["Ni", "16e", 0.6241, 0.6241, 0.6241], ["Al", "4c", 0.25, 0.25, 0.25]], "relaxed_in": "r²SCAN", "before_relaxation": {"source": "a calculated one from the Alexandria database", "space_group": "F-43m", "cell": {"a": 6.771}, "sites": [["Sc", "4a", 0, 0, 0], ["Ni", "16e", 0.6242, 0.6242, 0.6242], ["Al", "4c", 0.25, 0.25, 0.25]]}}, "values": {"formation_energy_eV_per_atom": -0.469, "energy_above_hull_meV_per_atom": 32, "cohesive_energy_eV_per_atom": 4.84, "band_gap_eV": 0.0, "states_at_fermi_level_per_eV_per_atom": 0.75, "unenhanced_sommerfeld_coefficient_mJ_per_K2_per_mol_of_atoms": 1.76, "density_g_per_cm3": 6.76, "volume_Å3_per_atom": 12.56, "magnetic_order": "none", "dimensions_of_bonding": 3, "is_polar": false, "nearest_neighbours_Å": {"Ni–Ni": 2.35, "Ni–Al": 2.78, "Sc–Ni": 2.78}, "neighbours": {"Sc": "12 Ni at 2.78 Å and 4 Al at 2.90 Å", "Ni": "6 Ni (3 at 2.35 and 3 at 2.39 Å), 3 Al at 2.78 Å and 3 Sc at 2.78 Å [icosahedron]", "Al": "12 Ni at 2.78 Å and 4 Sc at 2.90 Å"}, "lowest_mixture_of_other_formulas": [{"formula": "Ni2Al", "space_group": "Pmma", "share_of_atoms": 0.5, "formation_energy_eV_per_atom": -0.515, "structure_is_by_analogy": true}, {"formula": "ScNi2", "space_group": "Fd-3m", "share_of_atoms": 0.5, "formation_energy_eV_per_atom": -0.488, "structure_is_from": "the Materials Project"}], "energy_above_that_mixture_meV_per_atom": 32}, "notes_on_the_results": {"notes": ["The relaxed crystal is itself among the listed phases, one built by analogy with a form of ScNi₄In.", "No lower state came from starting with parallel or opposed spins."]}, "run_times": {"relaxation_and_ground_state": ["The learned potential PET-OMat, first guess at the structure, which DFT may not use (6 atoms): 7 s on 4 vCPUs (AMD EPYC).", "r²SCAN single point, 12 runs: from 5 s (6 atoms, 432 k-points, light settings) to 30 s (12 atoms, 256 k-points, spin-polarised, light settings) on 4 vCPUs (AMD EPYC), summing to 2.8 min.", "r²SCAN relaxation (6 atoms, 8×8×8 k-mesh, 5 steps): 9 s on 4 vCPUs (AMD EPYC).", "r²SCAN single point with band energies (6 atoms, 9×9×9 k-mesh, bands at 108 k-points): 10 s on 4 vCPUs (AMD EPYC).", "Together these used 13 vCPU-minutes."]}}